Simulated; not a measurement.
{"formula": "Cr(BF4)F", "space_group": "C2/c", "property": "phonon spectrum", "method": {"name": "harmonic phonons by finite displacements in r²SCAN+U", "program": "The DFT code for the forces and phonopy 4.13 for the interpolation, with our own scripts for the force constants and sums", "known_error": "In our tests of r²SCAN on magnetic insulators, mostly with a U, the highest optical frequency at Γ, without any longitudinal shift, was typically 1% from the measured one and at worst 35% (17 crystals), and the entropy, which lacks the spins' part, up to 22% too low (4)."}, "notes": ["The force constants are from frozen waves at 6 distinct wavevectors, on a superlattice that is at least 10 Å across.", "The LO–TO splitting is from Born charges and ε∞ found by perturbation theory with PBEsol+U, on the crystal as relaxed in PBEsol+U, with a U of 2.8 eV on Cr, so the longitudinal modes and the highest frequency are less sure than the rest.", "The optical frequencies at Γ are without the shift of the longitudinal modes.", "The sums over the modes are given whether or not the crystal survives to each temperature, and leave out anharmonicity, thermal expansion and the spins' part.", "An instability between the calculated wavevectors could be missed, as could a weak one to a uniform strain.", "The Debye temperature is that of a Debye spectrum with the same mean frequency, and can lie far from the usual one, which rests on the sound waves.", "A negative frequency is an imaginary one.", "Wavevectors q are in the reciprocal axes of the conventional cell. After ≡ comes the shortest equivalent one.", "The remaining notes are on the crystal's structure and ground state.", "In our tests on five chlorides and bromides, the gap in r²SCAN with a U was up to 1.5 eV too narrow. We have tested no fluoride, whose gap may be several eV too narrow.", "r²SCAN+U can choose the wrong magnetic order, or give one to a crystal that really has none."], "caution": "Some of these results are doubtful; see the notes after them.", "values": {"has_imaginary_modes": false, "highest_frequency_cm-1": 1203, "optical_frequencies_at_gamma_cm-1": [34, 56, 66, 68, 75, 94, 107, 132, 135, 144, 157, 162, 169, 193, 197, 267, 278, 280, 340, 344, 370, 405, 454, 505, 511, 514, 516, 528, 552, 556, 567, 778, 780, 957, 958, 1024, 1048, 1111, 1154], "highest_longitudinal_frequency_at_gamma_cm-1": 1203, "frequencies_at_zone_boundary_cm-1": {"q = (1/2, 1/2, 0)": [23, 29, 46, 55, 66, 73, 84, 86, 92, 104, 115, 128, 142, 160, 167, 175, 189, 208, 267, 279, 298, 342, 343, 382, 402, 458, 506, 511, 514, 520, 528, 552, 558, 566, 775, 781, 959, 964, 1054, 1057, 1130, 1187], "q = (0, 0, 1/2)": [35, 35, 51, 51, 55, 55, 85, 85, 105, 105, 125, 125, 156, 156, 166, 166, 189, 189, 273, 273, 342, 342, 363, 363, 388, 388, 508, 508, 514, 514, 549, 549, 591, 591, 779, 779, 971, 971, 1037, 1037, 1163, 1163], "q = (1, 0, 0) ≡ (0, 1, 0)": [37, 47, 49, 53, 54, 73, 81, 96, 103, 105, 112, 135, 152, 152, 163, 189, 189, 197, 268, 279, 294, 340, 343, 394, 398, 464, 503, 512, 518, 520, 530, 550, 558, 561, 773, 778, 955, 970, 1046, 1115, 1122, 1149], "q = (1/2, 1/2, 1/2)": [37, 38, 42, 56, 64, 72, 81, 84, 99, 109, 130, 135, 152, 155, 165, 170, 193, 194, 268, 273, 339, 343, 366, 368, 385, 397, 504, 512, 517, 517, 547, 547, 576, 591, 776, 780, 952, 979, 1030, 1095, 1128, 1152], "q = (1, 0, 1/2)": [41, 41, 52, 52, 81, 81, 91, 91, 108, 108, 123, 123, 156, 156, 169, 169, 192, 192, 272, 272, 341, 341, 368, 368, 395, 395, 506, 506, 520, 520, 547, 547, 575, 575, 776, 776, 968, 968, 1066, 1066, 1143, 1143]}, "dispersion_cm-1": {"(ζ, 0, 0)": {"ζ = 0": [0, 0, 0, 34, 57, 66, 68, 75, 94, 108, 132, 138, 151, 157, 162, 169, 193, 249, 268, 278, 280, 340, 344, 370, 405, 454, 505, 511, 514, 516, 528, 552, 557, 567, 778, 780, 958, 963, 1024, 1048, 1154, 1196], "ζ = 1/2*": [31, 34, 45, 53, 63, 71, 80, 92, 98, 101, 115, 127, 142, 157, 169, 173, 191, 225, 267, 279, 287, 342, 342, 382, 402, 457, 506, 507, 517, 518, 529, 551, 558, 566, 776, 777, 960, 967, 1047, 1060, 1136, 1182], "ζ = 1": [37, 47, 49, 53, 54, 73, 81, 96, 103, 105, 112, 135, 152, 152, 163, 189, 189, 197, 268, 279, 294, 340, 343, 394, 398, 464, 503, 512, 518, 520, 530, 550, 558, 561, 773, 778, 955, 970, 1046, 1115, 1122, 1149]}, "(0, ζ, 0)": {"ζ = 0": [0, 0, 0, 34, 56, 66, 68, 75, 94, 107, 132, 135, 144, 162, 165, 169, 193, 197, 267, 278, 301, 340, 345, 370, 417, 465, 505, 511, 514, 516, 528, 552, 556, 567, 780, 783, 957, 958, 1024, 1111, 1143, 1154], "ζ = 1/2*": [-24, 39, 41, 41, 57, 70, 76, 95, 95, 104, 123, 137, 147, 158, 165, 172, 192, 200, 269, 278, 299, 340, 344, 379, 410, 464, 504, 511, 515, 519, 528, 551, 557, 564, 776, 782, 958, 964, 1034, 1114, 1135, 1148], "ζ = 1": [37, 47, 49, 53, 54, 73, 81, 96, 103, 105, 112, 135, 152, 152, 163, 189, 189, 197, 268, 279, 294, 340, 343, 394, 398, 464, 503, 512, 518, 520, 530, 550, 558, 561, 773, 778, 955, 970, 1046, 1115, 1122, 1149]}, "(0, 0, ζ)": {"ζ = 0": [0, 0, 0, 34, 58, 66, 68, 75, 94, 107, 132, 143, 144, 157, 162, 169, 193, 205, 275, 278, 280, 340, 344, 370, 405, 454, 506, 511, 514, 516, 528, 556, 567, 603, 778, 780, 958, 984, 1024, 1048, 1154, 1169], "ζ = 1/4*": [17, 27, 39, 49, 61, 65, 74, 77, 97, 105, 125, 138, 140, 162, 167, 168, 186, 201, 270, 278, 308, 341, 344, 375, 400, 423, 507, 510, 514, 515, 538, 554, 576, 601, 778, 780, 962, 980, 1028, 1045, 1157, 1168], "ζ = 1/2": [35, 35, 51, 51, 55, 55, 85, 85, 105, 105, 125, 125, 156, 156, 166, 166, 189, 189, 273, 273, 342, 342, 363, 363, 388, 388, 508, 508, 514, 514, 549, 549, 591, 591, 779, 779, 971, 971, 1037, 1037, 1163, 1163]}}, "density_of_states": {"bin_width_cm-1": 100, "percent_of_modes": [21, 21, 7, 11, 3, 19, 0, 5, 0, 5, 4, 5, 0]}, "mean_frequency_cm-1": 402, "mean_frequency_by_element_cm-1": {"Cr": 226, "B": 900, "F": 338}, "debye_temperature_of_the_mean_frequency_K": 772, "widest_gap_cm-1": 168, "branch_groups": [{"branches": 18, "range_cm-1": [0, 249], "kinetic_energy_percent": {"F": 76, "Cr": 20}}, {"branches": 8, "range_cm-1": [262, 465], "kinetic_energy_percent": {"F": 75, "Cr": 24}}, {"branches": 4, "range_cm-1": [503, 521], "kinetic_energy_percent": {"F": 91}}, {"branches": 4, "range_cm-1": [528, 613], "kinetic_energy_percent": {"F": 86, "Cr": 11}}, {"branches": 2, "range_cm-1": [773, 783], "kinetic_energy_percent": {"F": 98}}, {"branches": 6, "range_cm-1": [951, 1203], "kinetic_energy_percent": {"B": 80, "F": 20}}], "zero_point_energy_meV_per_atom": 74.8, "vibrational_free_energy_meV_per_atom": {"50 K": 74, "100 K": 71, "200 K": 57, "298 K": 36, "600 K": -63, "1000 K": -247}, "vibrational_entropy_J_per_K_mol_atoms": {"50 K": 3.7, "100 K": 8.9, "200 K": 17.3, "298 K": 23.8, "600 K": 38.1, "1000 K": 49.9}, "isochoric_heat_capacity_J_per_K_mol_atoms": {"50 K": 5.5, "100 K": 9.6, "200 K": 14.8, "298 K": 18.0, "600 K": 22.3, "1000 K": 23.9}, "isochoric_specific_heat_at_298_K_J_per_g_K": 0.797, "mean_on_site_force_constant_N_per_m": {"Cr": 227, "B": 587, "F": 206}, "rms_displacement_along_one_axis_at_298_K_Å": null, "rms_displacement_along_one_axis_at_0_K_Å": null, "rms_displacement_by_axis_at_298_K_Å": null}, "structure": {"cell": {"a": 7.384, "b": 8.145, "c": 7.166, "beta": 117.02}, "sites": [["Cr", "4a", 0, 0, 0], ["B", "4e", 0, 0.3331, 0.25], ["F", "4e", 0, 0.9099, 0.25], ["F", "8f", 0.0798, 0.23, 0.1448], ["F", "8f", 0.1552, 0.4279, 0.3953]], "relaxed_in": "r²SCAN+U (U = 1 eV on Cr)", "starting_structure": "a calculated one from the Alexandria database"}, "ground_state": {"method": "r²SCAN+U", "program": "dft", "energy_above_hull_meV_per_atom": 0, "magnetic_order": "ferromagnetic", "kind_of_order_is_decided_in_this_method": false}, "notes_on_the_results": {"notes": ["No mode is imaginary at the wavevectors that were calculated. Between them the interpolation dips to 28i cm⁻¹ in a few modes, which is probably its own error. Calculated directly at q = (0, 2/5, 0), where it gave 28i, the lowest mode is 17 cm⁻¹.", "The zone's boundary is listed only where a wave doubles the cell. The softest mode there has 58% of its kinetic energy on F and 36% on Cr.", "The displacements are unsettled and may be far off, and the sums at 50 to 200 K are less sure than the rest, since they rest on the longest waves, which the interpolation makes too soft.", "The forces are those of its calculated ferromagnetic order at 0 K.", "The dispersion's lines are in the reciprocal axes of the conventional cell, and run from Γ up to the wave that doubles the primitive cell. A point with * is interpolated, which is least sure for the lowest branches, and can make a real mode imaginary. At ζ = 0 the longitudinal modes have their shift for that direction. Here the interpolation may well make the lowest modes too soft.", "The remaining notes are on the crystal's structure and ground state.", "The lowest calculated mixture of competing phases rests on the fitted energy of Cr, with which that metal's compounds are usually off by 0.1 eV for each of its atoms, and seldom by over 0.3. Alloys and other metal-rich compounds of Cr are left out in r²SCAN+U, and one of them might lower the mixture.", "The magnetic order is undecided, since the lowest states are too close to rank with confidence.", "The gap depends on the order: in r²SCAN+U and on the same k-points, another state, with opposed spins and no net moment, has a gap that is 0.07 eV wider."]}, "run_times": {"this_property": ["r²SCAN+U single point, 120 runs (spin-polarised): from 13 s (14 atoms, 128 k-points) to 1.9 min (70 atoms, 30 k-points) on 16 vCPUs (AMD EPYC), summing to 79 min.", "PBEsol+U single point, 4 runs (14 atoms, spin-polarised): from 8 s (30 k-points, light settings) to 10 s (45 k-points) on 4 vCPUs (AMD EPYC), summing to 35 s.", "PBEsol+U search for the lowest filling of the orbitals, 2 runs (14 atoms, 18 k-points, spin-polarised, light settings): 5 s each on 4 vCPUs (AMD EPYC).", "PBEsol+U relaxation, 3 runs (14 atoms, spin-polarised): from 12 s (45 k-points, 8 steps) to 13 s (180 k-points, 2 steps) on 16 vCPUs (AMD EPYC), summing to 38 s.", "PBEsol+U single point with band energies, 2 runs (14 atoms, 180 k-points, spin-polarised): 9 s (bands at 5 k-points) and 17 s (bands at 107 k-points) on 16 vCPUs (AMD EPYC).", "PBEsol+U DFPT permittivity and Born charges with their ground state (14 atoms, 100 k-points, further k-points of its own for the field's response, spin-polarised): 31 s on 16 vCPUs (AMD EPYC).", "phonopy, phonon spectrum and thermal properties from given force constants (14 atoms): 4 s on 4 vCPUs (AMD EPYC).", "phonopy, phonon density of states from given force constants (14 atoms): 3 s on 4 vCPUs (AMD EPYC).", "phonopy, phonon dispersion from given force constants (14 atoms): 1 s on 4 vCPUs (AMD EPYC).", "Together these used 21 vCPU-hours."]}}